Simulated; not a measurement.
{"formula": "RhSb3", "space_group": "Im-3", "property": "the band gap as a Kohn–Sham gap plus an explicit derivative discontinuity", "method": {"name": "the GLLB-SC potential, starting from the crystal as relaxed in r²SCAN", "program": "GPAW 26.7.0", "run_in": "GLLB-SC", "in_general": "Kuisma and colleagues' potential (2010) models exact exchange, and jumps when an electron is added. It runs self-consistently on the ground state's structure, in any antiferromagnetic order, without spin–orbit coupling. Against measured gaps (Tran and Blaha's list, 2017), at measured cells, ours err by 0.35 eV without bias for 29 common s–p semiconductors. They average 0.8 eV too high for 19 wide-gap insulators, and 0.9 too low for four copper(I) compounds. GPAW gives the levels and the discontinuity, and our own scripts find the band edges. Any check in JDFTx uses pseudopotentials from an atomic solver of our own, since it can't read GPAW's files."}, "values": {"band_gap_in_GLLB-SC_in_eV": 0, "excess_of_the_least_direct_gap_over_the_band_gap_in_GLLB-SC_in_eV": null}, "structure": {"cell": {"a": 9.312}, "sites": [["Rh", "8c", 0.25, 0.25, 0.25], ["Sb", "24g", 0, 0.1543, 0.3397]], "relaxed_in": "r²SCAN", "starting_structure": "a measured one from the Crystallography Open Database"}, "notes_on_the_results": {"notes": ["Band gap in GLLB-SC, by GPAW, on the structure that r²SCAN gave: none, or under 0.05 eV, as the valence and conduction bands touch or nearly do. Both edges are at Γ. The bands cross or nearly do, for instance at Γ. It was run without spin, as the ground state has no moments, so a gap that needs moments, as a Mott insulator's does, would be missed.", "The Kohn–Sham levels lie 0.00 eV apart, and the derivative discontinuity raises the empty ones by 0.00 eV.", "Band gap in r²SCAN itself, by our DFT code in the ground state: none, or under 0.05 eV, as the valence and conduction bands touch or nearly do. Both edges are at Γ. The bands cross or nearly do, for instance at Γ."]}, "run_times": {"this_calculation": ["GPAW, GLLB-SC ground state and band-edge search (16 atoms, 4×4×4 k-mesh): 21 min on 16 vCPUs (AMD EPYC)."]}}